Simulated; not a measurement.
{"formula": "Cs2MnPdBr6", "space_group": "Fm-3m", "property": "magnetic ordering temperature, exchange couplings and magnons", "method": {"name": "r²SCAN+U+rVV10 (U = 1.7 eV on Mn) fit to collinear orders' energies, with a classical Monte Carlo", "program": "The DFT code and UppASD 6.0.2", "known_error": "On oxides and fluorides with a U it was mostly too low, and came within a quarter of the measured ordering temperature for 7 of 9 in our first test but only 1 of 11 in a second, where it gave 0.1 to 2 times the measured one, and it was far too high for a ferromagnetic iodide."}, "notes": ["The Curie–Weiss temperature is much rougher than an ordering temperature, and can have the wrong sign where couplings compete.", "A coupling's neighbours are the number of such pairs that an atom of its first site has, on average.", "With a U the couplings and magnons may still be too strong. Classical spins order too low, which can hide that in the temperature.", "The remaining notes are on the crystal's structure and ground state.", "r²SCAN+U+rVV10 can choose the wrong magnetic order, or give one to a crystal that really has none."], "caution": "Some of these results are doubtful; see the notes after them.", "values": {"curie_temperature_K": 347, "mean_field_temperature_K": 629, "curie_weiss_temperature_K": -616, "model_keeps_the_order": true, "magnon_bandwidth_meV": 192, "mean_spins_with_what_they_induce_μB": {"Mn": 4.8, "Pd": 1.6}, "chief_couplings": [{"pair": "Mn–Pd", "distance_Å": 5.32, "neighbours": 6, "spins": "opposed", "J_meV": -39.1}, {"pair": "Mn–Pd", "distance_Å": 9.21, "neighbours": 8, "spins": "opposed", "J_meV": 1.4}, {"pair": "Mn–Mn", "distance_Å": 7.52, "neighbours": 12, "spins": "parallel", "J_meV": -1.5}, {"pair": "Pd–Pd", "distance_Å": 7.52, "neighbours": 12, "spins": "parallel", "J_meV": -9.5}]}, "structure": {"cell": {"a": 10.632}, "sites": [["Cs", "8c", 0.25, 0.25, 0.25], ["Mn", "4a", 0, 0, 0], ["Pd", "4b", 0.5, 0.5, 0.5], ["Br", "24e", 0.2492, 0, 0]], "relaxed_in": "r²SCAN+U+rVV10 (U = 1.7 eV on Mn)", "starting_structure": "a calculated one from the Open Quantum Materials Database"}, "ground_state": {"method": "r²SCAN+U+rVV10", "program": "dft", "energy_above_hull_meV_per_atom": 45, "magnetic_order": "ferrimagnetic"}, "notes_on_the_results": {"notes": ["Those differ slightly, which adds to the error of any difference between the runs, and can by itself fail a check.", "The couplings are from the energies of collinear orders, with the relaxed crystal held. 10 runs were made, in cells of up to 20 atoms, of which 2 are left out, for moments that changed their sizes or directions. The k-meshes have 32 to 64 points.", "They are fitted to E = −Σ J e·e over pairs of unit vectors, so a positive J favours parallel spins. There are 4 couplings, out to 9.2 Å, which take in those of longer bonds. The fit misses the energies by 0.69 meV per spin, where those energies span 220 meV per spin.", "All of one atom's couplings add up to: Mn +205, Pd +110 meV. In such a sum each counts as positive where it favours this order. In the model, parallel spins lie 224 meV per spin above this order, with the structure held.", "In the model this order is stable against every small turn, so no spiral, canting or other order lies lower.", "The order's stiffness depends on distant couplings, which stand in for all longer ones, so the Monte Carlo's figure is rough. Couplings that oppose this order cancel 33% of those that favour it. The Monte Carlo's figure is sensitive to errors in that share. In a ferrimagnet the Curie–Weiss temperature describes only the susceptibility far above the transition, and says little about the transition itself.", "The magnons are from linear spin-wave theory without anisotropy, and the stiffness D of ħω = Dq² is 440 meV Å². That is an exchange stiffness A of 1.8 pJ/m. But the long waves depend too much on distant couplings for that to be given as a value.", "With the same couplings, quantum spins that all had one S would have mean-field and Curie–Weiss temperatures (S + 1)/S times as large as these classical ones. But the model's moments differ in size, and if the real spins do too, no such factor holds.", "The remaining notes are on the crystal's structure and ground state.", "The crystal has moments on Pd, which has no U, and in our tests on such compounds so narrow a gap in r²SCAN+U+rVV10 was typically a seventh of HSE06's."]}, "run_times": {"this_property": ["r²SCAN+U+rVV10 single point (10 atoms, 4×4×4 k-mesh, spin-polarised): 15 s on 4 vCPUs (Intel Xeon).", "r²SCAN+U+rVV10 single point, 6 runs (20 atoms, spin-polarised): from 10 s to 59 s (both of those: 36 k-points) on 16 vCPUs (Intel Xeon), summing to 2.4 min.", "r²SCAN+U+rVV10 single point (10 atoms, 4×4×4 k-mesh, spin-polarised): 74 s on 4 vCPUs (Intel Xeon).", "r²SCAN+U+rVV10 single point, 2 runs (20 atoms, spin-polarised): 2.8 min (32 k-points) and 6.1 min (36 k-points) on 16 vCPUs (Intel Xeon).", "UppASD, classical Heisenberg Monte Carlo temperature scan with the model's ground state and spin waves (2 spins and 26 couplings per cell, supercells of some thousands of spins): 24 s on 16 vCPUs (AMD EPYC).", "Together these used 3.2 vCPU-hours."]}}